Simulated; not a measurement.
{"formula": "CuNb2O6", "space_group": "P2_1/c", "property": "vacancy", "of": {"defect": "Nb vacancy", "site": ["Nb", "4e", 0.2707, 0.1623, 0.6517], "charge": 0}, "method": {"name": "r²SCAN supercell, relaxed in a fixed cell", "program": "dft", "known_error": "In 25 pure metals the vacancy's energy was 0.3 eV from the measured one on average and up to 1.1 eV off, and five vacancies other than O's in compounds with a gap were 0.2 to 1.1 eV too low; no alloy or metallic compound was checked, and of magnetic compounds only two oxides, whose O vacancies were 0.3 and 0.9 eV too high."}, "notes": ["Those differ slightly, which adds to the error of any difference between the runs, and can by itself fail a check.", "It is in an antiferromagnetic supercell of 144 atoms that repeats every 11.3 Å.", "In the compound the chemical potential of Nb is at most its element's, and wherever it is lower, the vacancy costs less by as much.", "Only the neutral defect was calculated, though in a crystal with a gap a charged one may cost less.", "An element's sites are numbered in the order in which the structure lists them.", "The remaining notes are on the crystal's structure and ground state.", "r²SCAN can choose the wrong magnetic order, or give one to a crystal that really has none."], "caution": "Some of these results are doubtful; see the notes after them.", "structure": {"cell": {"a": 4.999, "b": 14.221, "c": 5.786, "beta": 92.35}, "sites": [["Cu", "4e", 0.2497, 0.0023, 0.1537], ["Nb", "4e", 0.2372, 0.6584, 0.2084], ["Nb", "4e", 0.2707, 0.1623, 0.6517], ["O", "4e", 0.0511, 0.5987, 0.9321], ["O", "4e", 0.073, 0.5773, 0.4068], ["O", "4e", 0.0978, 0.246, 0.3452], ["O", "4e", 0.4012, 0.7449, 0.9133], ["O", "4e", 0.4443, 0.0789, 0.8397], ["O", "4e", 0.4363, 0.0967, 0.3562]], "relaxed_in": "r²SCAN", "starting_structure": "a measured one from the Crystallography Open Database"}, "values": {"formation_energy_with_its_atom_put_in_its_element_eV": 12.82, "the_same_with_no_atom_moved_eV": 17.84, "element_as": "bcc Nb (space group Im-3m)", "change_of_net_moment_muB": null}, "ground_state": {"method": "r²SCAN", "program": "dft", "energy_above_hull_meV_per_atom": 2, "magnetic_order": "antiferromagnetic"}, "notes_on_the_results": {"notes": ["Of the sites that DFT relaxed, the cheapest is Nb2.", "Relaxing moves the nearest atoms: 5 O by between 0.87 Å inwards and 0.33 Å outwards. That counts only the distance from the site, and the whole move is up to 1.43 Å. The distances that shorten by 0.4 Å or more, to under 3.6 Å, are 1 O–O from 2.89 to 1.22 Å, 1 Nb–O from 4.70 to 3.41 Å, 1 Cu–O from 3.66 to 3.02 Å, 1 O–O from 3.03 to 2.61 Å, 1 O–O from 4.05 to 3.02 Å, 1 O–O from 3.93 to 3.37 Å and 1 more, which may include new bonds.", "It has a net moment of 2.17 μB. This cell's electrons don't divide between the spins in whole numbers, as a lone defect's would, so its moment is unsure. The crystal's gap in r²SCAN is 1.27 eV, and the vacancy leaves 2.0 empty states in it, about 0.9 eV above the valence band, and 1.0 empty states about 0.1 eV above the valence band. Further empty levels lie down to about 0.2 eV under the conduction band.", "Many real oxides, nitrides and halides trap a hole on one or two anions beside a cation's vacancy, and a functional without exact exchange tends to spread it. So such a vacancy's empty levels may lie much deeper in the gap, and nothing here shows that it is a shallow acceptor.", "A learned potential (PET-OMat) gave DFT its first guesses. It also pushed the atoms around this vacancy to look for other minima, and the lowest that it reached in that way led DFT to the form that counts. Such a search can miss a still lower one. 20 further starting structures for DFT had a new bond or two between the vacancy's anions, or one anion moved into the empty site. Those gave no clearly lower form. Also relaxed: Nb2 from a starting structure with an anion in the empty site, 0.66 eV higher (its largest move is O's 2.01 Å and its shortest new contact is O–O at 1.34 Å); Nb1 from a pushed guess, 0.78 eV higher (its largest move is O's 1.82 Å and its shortest new contact is O–O at 1.22 Å); Nb1 from a starting structure with an anion in the empty site, 1.07 eV higher (its largest move is O's 1.57 Å and its shortest new contact is O–O at 1.35 Å); Nb2 from a starting structure with an anion in the empty site, 1.18 eV higher; Nb2 from a starting structure with an anion in the empty site, 1.19 eV higher; Nb2 from a starting structure with an anion in the empty site, 1.27 eV higher; Nb1 from a starting structure with bonded anions, 1.29 eV higher; Nb2 from a starting structure with bonded anions, 1.36 eV higher; Nb1 from a starting structure with an anion in the empty site, 1.41 eV higher; Nb1 from a starting structure with an anion in the empty site, 1.66 eV higher; Nb2 from a starting structure with bonded anions, 1.78 eV higher; Nb2 from the undistorted crystal, 1.84 eV higher; and 11 more.", "The remaining notes are on the crystal's structure and ground state.", "Without a U, the gap in r²SCAN of a compound with moments on an open d shell can be several times too narrow."]}, "run_times": {"this_property": ["Choice of a supercell: 1 s on 16 vCPUs (AMD EPYC).", "The learned potential PET-OMat, relaxations of a supercell with a vacancy (143 atoms, 2 defect positions): 6.3 min on 16 vCPUs (AMD EPYC).", "r²SCAN relaxation in a fixed cell, 14 runs (143 atoms, 4 k-points, spin-polarised): from 4.0 min (9 steps) to 7.6 min (18 steps) on 16 vCPUs (AMD EPYC), summing to 87 min.", "r²SCAN single point, 8 runs (spin-polarised): from 20 s (72 atoms, 8 k-points) to 2.8 min (143 atoms, 4 k-points) on 16 vCPUs, summing to 13 min.", "r²SCAN single point, 12 runs (143 atoms, spin-polarised): from 96 s (4 k-points) to 4.3 min (12 k-points) on 16 vCPUs (AMD EPYC), summing to 26 min.", "r²SCAN relaxation in a fixed cell, 12 runs (4 k-points, spin-polarised): from 2.2 min (144 atoms, 6 steps) to 14 min (143 atoms, 41 steps) on 16 vCPUs (AMD EPYC), summing to 71 min.", "r²SCAN relaxation in a fixed cell, with its SCF unconverged (143 atoms, 4 k-points, spin-polarised, 9 steps): 87 min on 16 vCPUs (AMD EPYC).", "r²SCAN relaxation in a fixed cell (143 atoms, 4 k-points, spin-polarised, 18 steps): 4.4 h on 32 vCPUs (AMD EPYC).", "Together these used 218 vCPU-hours.", "Its runs, timed or not, include those on the perfect crystal, but not any shared ones behind its element's energy."]}}